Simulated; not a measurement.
{"formula": "YAgTe2", "space_group": "P-42_1m", "property": "lattice thermal conductivity", "of": {"temperature_K": 300}, "method": {"name": "the phonons' Boltzmann equation with three-phonon, four-phonon and isotope scattering, and wave-like tunnelling between branches, on forces from r²SCAN+rVV10", "program": "The DFT code, phono3py 4.13 and FourPhonon 1.3, with our own scripts for the force constants", "known_error": "In our test of r²SCAN near 300 K on 7 crystals with such strongly damped phonons, it was typically a factor of 1.4 from the measured value, and mostly too low."}, "notes": ["The crystal is taken as perfectly ordered, and any mixing of its elements on one kind of site, as in a solid solution, would usually lower the conductivity, and greatly if their masses differ widely.", "The conductivity is a mean over directions, for the perfect lattice as it is at 0 K, whether or not that survives to this temperature.", "The force constants were fitted to the forces in 140 randomly displaced supercells, with Born charges found by perturbation theory with r²SCAN.", "The strongest bonds set the cubic forces' share, which says little of a loosely held atom.", "The carriers' medians are weighted by the heat that each mode carries, and that of the free path needn't be the product of the other two. These medians follow whichever modes still carry the heat, so more scattering can raise them.", "Branches are counted from the lowest at each wavevector.", "The phonons' mesh has 1,215 wavevectors, and a listed mode's share of the heat is that of all its equivalent wavevectors together. The modes nearest Γ also stand for the longer waves that the mesh misses, so their shares, and those of the lowest frequencies, depend on the mesh.", "Tunnelling between branches is in the conductivity, and is left out of the shares of the heat and of the medians.", "The grains' walls are taken to scatter every phonon. The values by axis within one grain have the bulk crystal's tunnelling.", "Wavevectors q are in the reciprocal axes of the conventional cell.", "The values leave out spin–orbit coupling.", "The remaining notes are on the crystal's structure and ground state.", "r²SCAN+rVV10 puts Cu's and Ag's filled d levels too high, so such a compound's gap is typically 0.6 to 1.1 eV too narrow, and can close."], "caution": "Some of these results are doubtful; see the notes after them.", "structure": {"cell": {"a": 7.114, "c": 4.633}, "sites": [["Ag", "2a", 0, 0, 0], ["Y", "2c", 0, 0.5, 0.2001], ["Te", "4e", 0.2026, 0.7026, 0.7129]], "relaxed_in": "r²SCAN+rVV10", "starting_structure": "a calculated one from the Materials Project"}, "values": {"conductivity_W_per_m_K": 1.1, "conductivity_by_axis_W_per_m_K": {"a": 1.1, "b": 1.1, "c": 1.1}, "isotopically_pure_conductivity_W_per_m_K": 1.1, "conductivity_in_100_nm_grains_W_per_m_K": 0.84, "conductivity_by_axis_within_one_100_nm_grain_W_per_m_K": {"a": 0.91, "b": 0.91, "c": 0.69}, "frequency_below_which_heat_is_carried_in_100_nm_grains_cm-1": {"50%": 36, "90%": 149}, "percent_of_heat_by_the_lowest_three_branches_in_100_nm_grains": 54, "lattice_thermal_diffusivity_mm2_per_s": 0.82, "isochoric_heat_capacity_MJ_per_m3_K": 1.38, "heat_carriers": {"median_free_path_nm": 21, "median_speed_km_per_s": 1.6, "median_lifetime_ps": 14, "percent_of_heat_capacity_that_carries_half_the_heat": 0.66}, "frequency_below_which_heat_is_carried_cm-1": {"50%": 25, "90%": 126}, "percent_of_heat_by_frequency_cm-1": {"0 to 20": 37, "20 to 40": 30, "40 to 60": 10, "60 to 80": 7, "80 to 100": 4, "100 to 120": 2, "120 to 140": 3, "140 to 160": 2, "160 to 180": 5, "over 180": 1}, "percent_of_heat_by_branch": {"1": 26, "2": 18, "3": 23, "4": 2, "5": 4, "6": 3, "7 to 24": 24}, "modes_that_carry_the_most_heat": [{"branch": 3, "at": "q = (0, 0, 1/15)", "equivalent_wavevectors": 2, "frequency_cm-1": 15, "speed_km_per_s": 3.1, "lifetime_ps": 170, "percent_of_heat": 8.2}, {"branch": 3, "at": "q = (1/9, 0, 1/15)", "equivalent_wavevectors": 8, "frequency_cm-1": 24, "speed_km_per_s": 3.0, "lifetime_ps": 26, "percent_of_heat": 4.3}, {"branch": 3, "at": "q = (1/9, 0, 0)", "equivalent_wavevectors": 4, "frequency_cm-1": 17, "speed_km_per_s": 3.0, "lifetime_ps": 38, "percent_of_heat": 3.9}, {"branch": 1, "at": "q = (1/9, 0, 0)", "equivalent_wavevectors": 4, "frequency_cm-1": 11, "speed_km_per_s": 2.0, "lifetime_ps": 87, "percent_of_heat": 3.8}, {"branch": 1, "at": "q = (1/9, 0, 1/15)", "equivalent_wavevectors": 8, "frequency_cm-1": 10, "speed_km_per_s": 1.4, "lifetime_ps": 85, "percent_of_heat": 3.4}, {"branch": 1, "at": "q = (0, 0, 1/15)", "equivalent_wavevectors": 2, "frequency_cm-1": 10, "speed_km_per_s": 2.0, "lifetime_ps": 100, "percent_of_heat": 2.1}, {"branch": 2, "at": "q = (0, 0, 1/15)", "equivalent_wavevectors": 2, "frequency_cm-1": 10, "speed_km_per_s": 2.0, "lifetime_ps": 100, "percent_of_heat": 2.1}, {"branch": 2, "at": "q = (1/9, 0, 1/15)", "equivalent_wavevectors": 8, "frequency_cm-1": 15, "speed_km_per_s": 2.0, "lifetime_ps": 25, "percent_of_heat": 1.9}], "heat_capacity_weighted_anharmonic_linewidth_percent_of_frequency": 4.6, "cubic_forces_at_classical_thermal_displacements_percent_of_harmonic": 23, "four_phonon_percent_of_heat_carrying_phonons_scattering": 13, "tunnelling_percent_of_conductivity": 15}, "ground_state": {"method": "r²SCAN+rVV10", "program": "dft", "energy_above_hull_meV_per_atom": 2, "magnetic_order": "none"}, "notes_on_the_results": {"notes": ["The conductivity would be 13% higher without four-phonon scattering, and unchanged in the relaxation-time approximation.", "Our own correction for the longest sound waves, which phono3py's mesh samples poorly, gives 12% of the conductivity.", "Tunnelling isn't calculated again for the mean values without four-phonon scattering, with one isotope of each element and in grains, but is held at 0.16 W/(m K).", "By the fitted force constants, the lowest optical mode at Γ is 39 cm⁻¹, with 67% of its kinetic energy on Ag and 33% on Te; and the lowest mode of the waves that double the cell, at A, is 30 cm⁻¹, with 55% of its kinetic energy on Te, 27% on Ag and 18% on Y. Under 40 cm⁻¹ the fit can be off by tens of cm⁻¹, and can hide a weak instability.", "At 300 K its phonons are strongly damped. Heat then also shifts their frequencies, which is left out, and can change the value by a third or more.", "A separate calculation of its harmonic spectrum, by frozen waves, found no imaginary mode at its own wavevectors.", "The remaining notes are on the crystal's structure and ground state.", "Only estimates put some other structures of this formula higher, so one may still be lower. They rest on stored DFT results in the DFT code's r²SCAN, shifted by a fit to the scale of the DFT code's r²SCAN+rVV10. Only the shift depends on structures that a learned potential relaxed."]}, "run_times": {"this_property": ["Drawing of randomly displaced supercells: 1 s on 4 vCPUs (AMD EPYC).", "r²SCAN+rVV10 single point, 126 runs: from 8 s (40 atoms, 4 k-points) to 23 s (40 atoms, 12 k-points) on 16 vCPUs, summing to 28 min.", "r²SCAN+rVV10 single point, 18 runs (24 atoms): from 19 s to 24 s (both of those: 2×2×2 k-mesh) on 4 vCPUs (AMD EPYC), summing to 6.2 min.", "r²SCAN DFPT permittivity and Born charges with their ground state (8 atoms, 90 k-points, further k-points of its own for the field's response): 39 s on 16 vCPUs (AMD EPYC).", "phono3py and FourPhonon, phonon Boltzmann transport with three-phonon scattering and randomly sampled four-phonon processes, after a fit of force constants to given forces (8 atoms, 1,215 three-phonon q-points): 2.4 min on 16 vCPUs (Intel Xeon).", "Together these used 8.7 vCPU-hours."]}}